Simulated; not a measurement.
{"formula": "MoO3", "space_group": "Pnma", "property": "a first look at the phonon spectrum and its stability", "method": {"name": "harmonic phonons in a learned potential, starting from the crystal as relaxed in r²SCAN+rVV10", "program": "the learned potential PET-OMAD", "settings": {"potential": "PET-OMAD"}, "run_in": "PET-OMAD", "by_quantity": ["standard entropy: PET-OMAD, harmonic, on a structure that the potential relaxed and DFT didn't, at 298 K", "heat capacity: PET-OMAD, harmonic, at constant volume, on a structure that the potential relaxed and DFT didn't, at 298 K", "highest phonon at Γ without LO–TO splitting: PET-OMAD, harmonic, on a structure that the potential relaxed and DFT didn't"], "in_general": "The potential, and not DFT, relaxes the crystal. Force constants come from moving each atom in a supercell. A potential has no electric fields or spins, so the LO–TO splitting is missing. In PET-MAD, 14 of 217 non-magnetic crystals known at room temperature have imaginary modes, and nine in ten of the stable ones' entropies lie within 8% of measured ones (CRC Handbook; Robie and Hemingway, 1995). The potential gives the forces, and no DFT is run. Our own scripts relax the crystal, and find the force constants and frequencies at the calculated wavevectors. phonopy interpolates, and the scripts sum over its modes.", "caveats": ["The potential has no electric fields, so a polar insulator's LO–TO splitting is missing, and the top of its spectrum may be too low. PET-OMAD learned no dispersion forces, so the low modes that move whole layers, chains or molecules are unsure."]}, "notes": ["Dispersion: every mode's frequency in cm⁻¹ along three lines from Γ, in the reciprocal axes of the conventional cell, up to the wave that doubles the primitive cell. A point with * is interpolated."], "caution": "Some of these results are doubtful; see the notes after them.", "structure": {"cell": {"a": 13.766, "b": 3.677, "c": 3.907}, "sites": [["Mo", "4c", 0.105, 0.25, 0.0779], ["O", "4c", 0.0889, 0.25, 0.5205], ["O", "4c", 0.2256, 0.25, 0.0345], ["O", "4c", 0.4338, 0.25, 0.4999]], "relaxed_in": "r²SCAN+rVV10", "starting_structure": "a measured one from the Crystallography Open Database"}, "values": {"has_no_imaginary_phonon_by_a_learned_potential": true, "lowest_optical_phonon_at_Γ_(negative_if_imaginary)_by_a_learned_potential_in_cm⁻¹": 29, "highest_phonon_at_Γ_without_the_LO_shift_by_a_learned_potential_in_cm⁻¹": 1017, "lowest_phonon_among_the_waves_that_double_the_cell_(negative_if_imaginary)_by_a_learned_potential_in_cm⁻¹": 20, "most_imaginary_phonon_(negative_or_0_if_there_is_none)_by_a_learned_potential_in_cm⁻¹": 0, "top_of_the_phonon_spectrum_by_a_learned_potential_in_cm⁻¹": 1021, "mean_phonon_frequency_by_a_learned_potential_in_cm⁻¹": 395, "ratio_of_the_lowest_phonon_gap's_upper_edge_to_its_lower_(1_if_there_is_no_gap)_by_a_learned_potential": 1.15, "zero-point_energy_by_a_learned_potential_in_meV_per_atom": 73.5, "vibrational_entropy_at_298_K_by_a_learned_potential_in_J/(K·mol_of_atoms)": 20.1, "harmonic_heat_capacity_at_298_K_by_a_learned_potential_in_J/(K·mol_of_atoms)": 18.3}, "notes_on_the_results": {"notes": ["Harmonic phonons in the learned potential PET-OMAD, which learned PBEsol, from moving each atom in a supercell at least 10 Å across. The potential itself relaxed the crystal, to 13.25 Å³ per atom (with a 8% longer than in r²SCAN+rVV10), and every value here is for that structure, which DFT didn't relax. The potential has no electric fields, so a polar insulator's LO–TO splitting is missing, and the top of its spectrum may be too low. PET-OMAD learned no dispersion forces, so the low modes that move whole layers, chains or molecules are unsure.", "Structure as PET-OMAD, and not DFT, relaxed it: {\"group\": \"Pnma\", \"cell\": {\"a\": 14.892, \"b\": 3.681, \"c\": 3.867}, \"sites\": [[\"Mo\", \"4c\", 0.0983, 0.25, 0.0639], [\"O\", \"4c\", 0.0829, 0.25, 0.5165], [\"O\", \"4c\", 0.2103, 0.25, 0.0272], [\"O\", \"4c\", 0.4376, 0.25, 0.4963]]} Neighbours: Mo has 6 O (5 at 1.67 to 2.13 and 1 at 2.40 Å) [MoO₆ octahedron, uneven bonds, angles 73 to 105°]. O1 has 2 Mo at 1.77 and 2.13 Å (166° apart). O2 has 1 Mo at 1.67 Å. O3 has 3 Mo (2 at 1.93 and 1 at 2.40 Å, the nearest two 144° apart). The shortest Mo–Mo distance is 3.49 Å.", "Stability: no mode is imaginary at the wavevectors that were calculated. Between them the interpolation dips to 26i cm⁻¹ in a few modes, which is probably its own error.", "At Γ the optical modes are at 29, 30, 33, 74, 79, 102, 110, 130, 132, 181, 192, 202, 216, 216, 229, 230, 247, 255, 268, 268, 277, 305, 307, 307, 310, 329, 336, 342, 344, 408, 442, 443, 446, 542, 542, 630, 630, 719, 721, 723, 723, 975, 1015, 1015 and 1017 cm⁻¹. The whole spectrum's top is 1021 cm⁻¹.", "On the zone's boundary, where a wave doubles the cell, the lowest mode at each point is 20 cm⁻¹ at q = (1/2, 0, 0), 64 cm⁻¹ at q = (0, 0, 1/2), 64 cm⁻¹ at q = (1/2, 0, 1/2), 76 cm⁻¹ at q = (0, 1/2, 1/2), 83 cm⁻¹ at q = (1/2, 1/2, 1/2), 100 cm⁻¹ at q = (0, 1/2, 0) and 100 cm⁻¹ at q = (1/2, 1/2, 0). The softest has 67% of its kinetic energy on Mo and 33% on O, and moves the atoms mostly along a. Here q is in the reciprocal axes of the conventional cell.", "Branches, with each element's share of their kinetic energy: 36 from 0 to 451 cm⁻¹ (70% O, 30% Mo); 8 from 518 to 956 cm⁻¹ (91% O); 4 from 973 to 1021 cm⁻¹ (88% O, 12% Mo). The widest gap between them spans 67 cm⁻¹. The lowest gap runs from 451 to 518 cm⁻¹, and the frequency of its upper edge is 1.15 times that of its lower edge.", "The mean frequency is 395 cm⁻¹. By element it is 268 for Mo and 438 for O. At 298 K the root-mean-square displacement along one axis, averaged over all directions, is 0.136 Å for Mo and 0.159 Å for O. No displacement here counts as a value, and each may be far off, since they rest on the longest waves, which the interpolation makes too soft.", "The zero-point energy is 73.5 meV per atom, and the vibrational free energy, with it, is 44 meV per atom at 298 K, −43 at 600 K and −212 at 1000 K. At 298 K the entropy is 20.1 and the heat capacity at constant volume 18.3 J/(K·mol of atoms), which is 73% of 3R. These leave out anharmonicity, thermal expansion and any part of the electrons or spins.", "Along (ζ, 0, 0), ζ = 0: 0 (×3), 29, 30, 33, 74, 79, 102, 110, 130, 132, 181, 192, 202, 216, 216, 229, 230, 247, 255, 268, 268, 277, 305, 307, 307, 310, 329, 336, 342, 344, 408, 442, 443, 446, 542 (×2), 630, 630, 719, 721, 723, 723, 974, 1015, 1015, 1017; ζ = 1/4*: 10, 11, 12, 26, 27, 30, 75, 79, 103, 109, 131, 131, 182, 190, 205, 214, 217, 224, 236, 246, 257, 264, 272, 276, 305, 306, 310, 310, 330, 335, 342, 344, 415, 441, 442, 443, 542 (×2), 630 (×2), 720, 722, 722, 723, 980, 1008, 1016, 1017; ζ = 1/2: 20 (×2), 20 (×2), 22 (×2), 77 (×2), 106 (×2), 131 (×2), 186 (×2), 210 (×2), 220 (×2), 241 (×2), 260 (×2), 275 (×2), 305 (×2), 310 (×2), 332 (×2), 343 (×2), 429 (×2), 443 (×2), 542 (×2), 630 (×2), 721 (×2), 722 (×2), 994 (×2), 1017 (×2).", "Along (0, ζ, 0), ζ = 0: as above; ζ = 1/4*: 41, 71, 89, 91, 122, 128, 130, 132, 145, 154, 161, 165, 227, 227, 234, 234, 240, 244, 250, 258, 297, 301, 313, 314, 330, 330, 339, 342, 352, 352, 353, 356, 367, 377, 427, 432, 699, 718, 723, 728, 738, 748, 750, 755, 974, 998, 1006, 1007; ζ = 1/2: 100 (×2), 100 (×2), 114 (×2), 117 (×2), 126 (×2), 131 (×2), 248 (×2), 248 (×2), 259 (×4), 320 (×2), 322 (×2), 340 (×2), 341 (×2), 368 (×2), 369 (×2), 422 (×2), 424 (×2), 718 (×2), 719 (×2), 789 (×2), 790 (×2), 990 (×2), 991 (×2).", "Along (0, 0, ζ), ζ = 0: as above; ζ = 1/4*: 12i, 34, 44, 64, 98, 98, 106, 115, 117, 120, 131, 143, 195, 201, 203, 206, 222, 223, 228, 229, 286, 286, 295, 297, 315, 318, 332, 334, 356, 360, 367, 370, 417, 428, 442, 450, 527, 536, 623, 627, 823, 828, 837, 847, 983, 1003, 1010, 1010; ζ = 1/2: 64 (×2), 91 (×2), 101 (×2), 103 (×2), 104 (×2), 133 (×2), 223 (×2), 225 (×2), 262 (×2), 285 (×2), 311 (×2), 316 (×2), 326 (×2), 347 (×2), 385 (×2), 389 (×2), 436 (×2), 451 (×2), 520 (×2), 617 (×2), 913 (×2), 915 (×2), 993 (×2), 1007 (×2)."], "on_the_method": {"caveats": ["Stability: no mode is imaginary at the wavevectors that were calculated. Between them the interpolation dips to 26i cm⁻¹ in a few modes, which is probably its own error."]}}, "run_times": {"this_calculation": ["The learned potential PET-OMAD, relaxation, and finite-displacement phonons in a supercell (256 atoms, 96 displacements): 66 s on 4 vCPUs (AMD EPYC).", "phonopy, phonon spectrum and thermal properties from given force constants (16 atoms): 2 s on 4 vCPUs (AMD EPYC).", "phonopy, phonon dispersion from given force constants (16 atoms): 1 s on 4 vCPUs (AMD EPYC).", "Together these used 4.6 vCPU-minutes."]}}